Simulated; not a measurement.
{"formula": "Pd2ZrGa", "space_group": "Fm-3m", "property": "surface energy and work function", "of": {"face": "(1 1 0)", "termination": "Pd2ZrGa, with Pd2ZrGa at 2.27 Å beneath it as cut"}, "method": {"name": "r²SCAN on a slab", "program": "dft", "known_error": "In our r²SCAN tests, work functions were 0.2 eV too low on average and up to 0.7 (37 faces of 16 crystals), and five elements' mean surface energies within 21% of measurement; compounds' are untested."}, "notes": ["The surface stress is rough: in our test on one face of a metal, it went from 0.8 to 1.9 N/m with the mesh and the thickness.", "The cut breaks 13.8 Pd–Ga (2.78 Å), 13.8 Pd–Pd (3.21 Å), 13.8 Pd–Zr (2.78 Å) and 13.8 Zr–Ga (3.21 Å) bonds per nm², for the two new faces together.", "The slab is bare and stoichiometric. A learned potential (PET-OMat) chose its cut and starting positions, from which r²SCAN relaxed it, with its middle held. A reconstruction may have been missed, and no other thickness was tried."], "structure": {"cell": {"a": 6.411}, "sites": [["Pd", "8c", 0.25, 0.25, 0.25], ["Zr", "4a", 0, 0, 0], ["Ga", "4b", 0.5, 0.5, 0.5]], "relaxed_in": "r²SCAN", "starting_structure": "a calculated one from the Materials Cloud three-dimensional crystals database, as copied in the data set Massive Atomic Diversity", "slab": {"atoms": 28, "thickness_A": 15.9, "surface_cell": {"a": 4.53, "b": 6.41, "gamma": 90.0}}}, "values": {"surface_energy_J_per_m2": 1.44, "work_function_eV": 3.95, "tensile_surface_stress_averaged_over_directions_N_per_m": 3.1, "outer_atoms_move_out_from_slab_middle_A": {"Pd": -0.11, "Zr": 0.08, "Ga": -0.09}}, "ground_state": {"method": "r²SCAN", "program": "dft", "energy_above_hull_meV_per_atom": 52, "magnetic_order": "none"}, "notes_on_the_results": {"notes": ["The remaining notes are on the crystal's structure and ground state.", "Another structure of this formula, one from Alexandria in space group P6_3/mmc, lies 37 meV per atom below the crystal."]}, "run_times": {"this_property": ["The learned potential PET-OMat, first guess at the structure, which DFT may not use (4 atoms): 6 s on 4 vCPUs (Intel Xeon).", "The learned potential PET-OMat, screening and relaxations of candidate slabs, 3 runs (at most 112 atoms): from 30 s (1 face) to 86 s (8 faces) on 16 vCPUs, summing to 2.6 min.", "r²SCAN relaxation in a fixed cell, 6 runs (cell with vacuum): from 15 s (20 atoms, 64 k-points, 4 steps) to 2.1 min (40 atoms, 32 k-points, 6 steps) on 16 vCPUs (AMD EPYC), summing to 5.8 min.", "r²SCAN single point, 5 runs (cell with vacuum): from 21 s (20 atoms, 144 k-points) to 1.9 min (40 atoms, 72 k-points) on 16 vCPUs (AMD EPYC), summing to 5.2 min.", "r²SCAN single point, 6 runs: from 32 s (4 atoms, 3,024 k-points) to 1.9 min (8 atoms, 1,512 k-points) on 4 vCPUs (AMD EPYC), summing to 6.4 min.", "Together these used 4.0 vCPU-hours.", "These runs were for 6 cuts of its faces together."]}}